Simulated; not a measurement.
{"formula": "CaMgGeO4", "space_group": "Pnma", "property": "pair of antisites", "of": {"defect": "Ca and Mg on each other's sites", "charge": 0}, "method": {"name": "r²SCAN supercell, relaxed in a fixed cell", "program": "dft", "known_error": "It wasn't checked against measurement; in seven tests a larger cell changed it by up to 0.34 eV, and may change it by more where the two atoms aren't neighbours or leave their sites."}, "notes": ["Two nearby atoms of unlike elements, from among Ca, Ge and Mg, were exchanged in a supercell of 112 atoms that repeats every 11.9 Å, and all atoms were relaxed in the fixed cell.", "Only the neutral defect was calculated, though in a crystal with a gap a charged one may cost less.", "The remaining notes are on the crystal's structure and ground state.", "The gap in r²SCAN is typically 20 to 30% too narrow, by our tests."], "structure": {"cell": {"a": 11.241, "b": 6.378, "c": 4.994}, "sites": [["Ca", "4c", 0.2255, 0.25, 0.4881], ["Mg", "4a", 0, 0, 0], ["Ge", "4c", 0.4199, 0.25, 0.9213], ["O", "4c", 0.0576, 0.25, 0.756], ["O", "4c", 0.4209, 0.25, 0.2692], ["O", "8d", 0.1475, 0.5319, 0.2645]], "relaxed_in": "r²SCAN", "starting_structure": "a calculated one from the Materials Project"}, "values": {"energy_to_exchange_two_nearby_atoms_eV": 0.79}, "ground_state": {"method": "r²SCAN", "program": "dft", "energy_above_hull_meV_per_atom": 0, "magnetic_order": "none"}, "notes_on_the_results": {"notes": ["The cheapest pair is Ca–Mg (3.47 Å), whose exchange takes 0.79 eV.", "The mean distance to the atoms that were nearest to each site goes from 2.37 to 2.21 Å with Mg on Ca's site and from 2.13 to 2.31 Å with Ca on Mg's site.", "The crystal's gap in r²SCAN is 4.45 eV, and the swap leaves no level deep in it, and no free electrons or holes.", "A learned potential (PET-OMat) gave DFT its first guesses, and found no other low minimum by pushing the atoms around this pair, leaving aside any in which it goes back. Also relaxed: Ca–Mg (3.94 Å), 0.10 eV higher; Ca–Mg (3.86 Å), 0.11 eV higher. Further pairs were relaxed only with that potential, which puts Ge–Mg (2.79 Å), Ca–Ge (3.08 Å) and Ca–Ge (3.46 Å) higher, though it can misrank them."]}, "run_times": {"this_property": ["The learned potential PET-OMat, relaxations of a supercell with an antisite pair (112 atoms, 6 defect positions): 88 s on 16 vCPUs (Intel Xeon).", "r²SCAN relaxation in a fixed cell, 4 runs (112 atoms, 4 k-points): from 3.4 min to 3.8 min (both of those: 3 steps) on 16 vCPUs, summing to 14 min.", "r²SCAN single point, 9 runs (112 atoms): from 2.6 min to 4.7 min (both of those: 4 k-points, spin-polarised) on 16 vCPUs, summing to 34 min.", "r²SCAN single point, 2 runs (28 atoms): 19 s (16 k-points) and 38 s (64 k-points) on 4 vCPUs (AMD EPYC).", "Together these used 13 vCPU-hours.", "Its runs, timed or not, include those on the perfect crystal."]}}